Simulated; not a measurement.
{"formula": "Be4Te3Se", "space_group": "P-4m2", "property": "point defect", "of": {"defect": "interstitial Be"}, "method": {"name": "r²SCAN supercell at one k-point, searched from several starting structures in PBEsol, corrected for its size, and set against HSE06's band edges", "program": "VASP 6.6.1, with our DFT code for the band edges and the permittivity, and pydefect 0.10.1 for the correction"}, "notes": ["Charges from +2 to 0 were calculated, in a supercell of 64 atoms whose images lie 11.1 Å apart. There, at one mean-value k-point, away from Γ, VASP relaxed seven defect structures with PBEsol, and then, with r²SCAN, the best at each charge that the defect held. A relaxation stops, often at its first step in the second functional, once it is predicted to gain under 4 meV more in the first or 8 meV in the second, and that gain is counted. One that runs out of steps may have up to 50 meV left. The size correction (after Kumagai and Oba) uses a static permittivity of 8.1 to 8.2 by axis.", "The remaining notes are on the crystal's structure and ground state.", "The gap in r²SCAN is typically 20 to 30% too narrow, by our tests.", "With spin–orbit coupling a gap in r²SCAN is usually too narrow, so it needn't be nearer the real one than the gap without."], "caution": "Some of these results are doubtful; see the notes after them.", "structure": {"cell": {"a": 3.92, "c": 11.049}, "sites": [["Be", "2g", 0, 0.5, 0.13], ["Be", "2g", 0, 0.5, 0.6103], ["Te", "1a", 0, 0, 0], ["Te", "2f", 0.5, 0.5, 0.2595], ["Se", "1d", 0, 0, 0.5]], "relaxed_in": "r²SCAN", "starting_structure": "a calculated one, made by putting other elements into a structure from the Materials Project or the Crystallography Open Database and relaxing it with the learned potential PET-OMat"}, "values": {"host_band_gap_eV": 2.63, "stable_charges": [2, 1, 0], "further_charges_may_be_stable": true, "transition_levels": [{"charges": "+2/+1", "above_valence_band_eV": 1.36, "below_conduction_band_eV": 1.27}, {"charges": "+1/0", "above_valence_band_eV": 1.89, "below_conduction_band_eV": 0.74}], "formation_energy_with_fermi_level_at_valence_band_top_eV": {"+2": 0.9, "+1": 2.25, "0": 4.14}, "formation_energy_with_fermi_level_in_mid_gap_eV": 3.52, "growth_for_these_energies": {"favours_the_defect": "most", "chemical_potentials_from_elements_at_0_K_eV": {"Be": 0.0}, "in_equilibrium_with": ["the phases into which the crystal would decompose, in its place", "elemental Be"]}, "opposite_growth": {"chemical_potentials_from_elements_at_0_K_eV": {"Be": -0.93}, "in_equilibrium_with": ["the phases into which the crystal would decompose, in its place", "elemental Te", "solid BeTe from the Materials Project"], "adds_to_formation_energy_eV": 0.93}, "unpaired_electrons": {"+2": 0, "+1": 1, "0": 0}, "capture_of_a_carrier": {"charge_before": 1, "captures": "hole", "zero_phonon_line_eV": 1.36, "relaxation_energy_eV": 0.36, "mean_phonon_energy_meV": null, "huang_rhys_factor": null, "classical_barrier_to_nonradiative_capture_eV": null, "emission_peak_if_radiative_eV": 1.0, "emission_width_at_300_K_eV": 0.34}}, "ground_state": {"method": "r²SCAN", "program": "our DFT code", "energy_above_hull_meV_per_atom": 28, "magnetic_order": "none"}, "notes_on_the_results": {"notes": ["Aligned by the mean electrostatic potential, HSE06's valence-band top lies 0.30 eV below r²SCAN's, and its conduction-band bottom 0.03 eV above r²SCAN's, whose gap is 2.30 eV with the supercell's settings. These values leave out spin–orbit coupling, which narrows the ground state's gap by 0.28 eV. Unless it is said below, a deep level stays put while those edges move, so its depth changes by that edge's shift.", "At a charge of +2, it has 4 Te at 2.46 Å and 6 Be at 2.82 to 2.97 Å. At a charge of +1, with one unpaired electron and 56% of the atoms' spin on one Be, it has 4 Be at 2.42 to 2.47 Å and 6 Te at 2.77 to 2.90 Å. At a charge of 0, it has 4 Be at 2.36 to 2.41 Å and 3 Te at 2.80 to 2.87 Å.", "These energies put the crystal 28 meV per atom above its competing phases of other formulas, which is within the functional's error, so it is taken as level with them, which narrows the chemical potentials' range or fixes them.", "At a charge of +1 the defect can capture a hole from the valence-band top, which frees 1.36 eV. The atoms then rearrange, by 7.3 amu^½ Å in mass-weighted distance, and give 0.36 eV to phonons, so the emission peaks at 1.00 eV. Of that relaxation, 0.09 eV is the correction for the cell's size, mostly for the ions' polarisation beyond it. The motion and its forces are only those within the cell. An atom moves by 1.5 Å or more, so that distance is too long if a like site lies nearer. By the forces that set off that motion, the phonons' mean energy is 32 meV, and so the Huang–Rhys factor is 11. That makes the band 0.25 eV wide at half its height in the cold, and 0.34 eV at 300 K. The two states' parabolas cross 0.69 eV up, which is the classical barrier to capture without light. Any error in HSE06's gap passes into these energies. One pair of parabolas doesn't describe so long a move, so the phonons' energy, the Huang–Rhys factor and the barrier can't be trusted. In our tests in GaN, this method's emission peaks were 0.15 to 0.9 eV too low.", "No run was made at a negative charge, since the search stops where PBEsol shows no level of the defect's own for more electrons, so such a state isn't ruled out.", "Each charge's spin was chosen at a k-point that splits degenerate levels, and in PBEsol unless another came close there, so a higher one may be the true one. Only its likeliest places were calculated, so a lower one may have been missed. Only the nearest neighbours are listed, so longer bonds may be left out. HSE06 often makes so wide a gap too narrow, by a few tenths of an eV or, in the widest, by over 2 eV, so levels may lie further from one edge or both than is given, and one just inside the true gap may be missed. The edges' error also passes into the formation energies of charged states, and of those with a shallow or localised carrier."], "on_the_method": {"known_error": "This sort of defect wasn't checked systematically, but donors' levels deeper than 0.1 eV were 0.4 eV from measured ones on average, and anion vacancies' 0.6 eV; formation energies were 0.5 eV off for Schottky and Frenkel pairs, nearly all in halides, and a like calculation of neutral oxygen vacancies was 0.8 eV off."}}, "run_times": {"this_property": ["Our DFT code, r²SCAN single point (8 atoms, 50 k-points): 6 s on 4 vCPUs (AMD EPYC).", "Our DFT code, HSE06 single point with band energies (8 atoms, 50 k-points, bands at 3 k-points): 40 s on 16 vCPUs (AMD EPYC).", "Our DFT code, r²SCAN single point with band energies (8 atoms, 128 k-points, bands at 4 k-points): 10 s on 4 vCPUs (AMD EPYC).", "Our DFT code, r²SCAN DFPT Γ-point phonons, permittivity and Born charges with their ground state (8 atoms, 100 k-points, further k-points of its own for the field's response): 30 s on 16 vCPUs (AMD EPYC).", "pydefect, finite-size charge corrections, 9 runs: 3 s each on 4 vCPUs (AMD EPYC), summing to 27 s.", "Its runs, timed or not, include those on the perfect crystal, and any on an element, but not those behind its hull of competing phases."]}}